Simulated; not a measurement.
{"formula": "SrCoF4", "space_group": "I4/mcm", "property": "effective masses", "method": {"name": "r²SCAN+U without spin–orbit coupling or phonons, as the bare bands' conductivity masses, averaged over each edge's carriers at 300 K", "program": "The DFT code and BoltzTraP2 26.3.1"}, "notes": ["A carrier's mass is the harmonic mean over directions.", "The distance to the next band is the least at one k-point, among the states within 0.1 eV of the edge.", "The moments are held in their order, which a real crystal may have lost at 300 K. Another order, even of nearly the same energy, can halve or double a heavy mass.", "Values are capped at 50 mₑ. A heavier mass is only rough, and the interpolation's noise can make it far too light.", "These masses can depend strongly on the U, and with the same U two codes differed by a quarter in one of our tests. Real carriers in such a crystal may hop as small polarons, which are left out.", "Coordinates of k are in the reciprocal axes of the conventional cell.", "The remaining notes are on the crystal's structure and ground state.", "In our tests on five chlorides and bromides, the gap in r²SCAN with a U was up to 1.5 eV too narrow. We have tested no fluoride, whose gap may be several eV too narrow.", "r²SCAN+U can choose the wrong magnetic order, or give one to a crystal that really has none."], "caution": "Some of these results are doubtful; see the notes after them.", "values": {"electron_mass_mₑ": 2.6, "electron_masses_by_direction_mₑ": {"in the ab plane": 2.2, "along c": 4.1}, "electron_density_of_states_mass_mₑ": 2.2, "effective_density_of_conduction_states_at_300_K_per_cm3": 8.3e+19, "conduction_bottom_at": "Γ", "distance_to_the_next_conduction_band_of_its_spin_eV": 0.4, "hole_mass_mₑ": 31, "hole_masses_by_direction_mₑ": {"in the ab plane": 22, "along c": "over 50"}, "hole_density_of_states_mass_mₑ": 18, "effective_density_of_valence_states_at_300_K_per_cm3": 1.8e+21, "valence_top_at": "zone-boundary point k = (0, 0, 1)", "distance_to_the_next_valence_band_of_its_spin_eV": 0.15}, "structure": {"cell": {"a": 5.596, "c": 10.892}, "sites": [["Sr", "4a", 0, 0, 0.25], ["Co", "4d", 0, 0.5, 0], ["F", "16l", 0.185, 0.685, 0.1217]], "relaxed_in": "r²SCAN+U (U = 2.3 eV on Co)", "starting_structure": "a calculated one from the Alexandria database"}, "ground_state": {"method": "r²SCAN+U", "program": "dft", "energy_above_hull_meV_per_atom": 69, "magnetic_order": "antiferromagnetic"}, "notes_on_the_results": {"notes": ["Holes, whose edge lies at the zone-boundary point k = (0, 0, 1): 22.5 mₑ in the ab plane and 130 along c, with a harmonic mean of 31.1. Their density-of-states mass, with all bands and valleys, is 17.5 mₑ. At the edge's own wavevector, the next band of its spin lies 0.32 eV lower. Among the states within 0.1 eV of the edge, that vertical distance falls to about 0.15 eV.", "HSE06 puts the valence top at Γ, so the holes' masses may differ from these.", "The remaining notes are on the crystal's structure and ground state.", "Another structure of this formula, one built by analogy with a form of BaCoF₄, in space group Cmc2_1, lies 40 meV per atom below the crystal."], "on_the_method": {"known_error": "We have no test on magnets or on bands as narrow as its holes', whose masses depend strongly on the functional and the U, and whose real carriers often hop as small polarons."}}, "run_times": {"this_property": ["r²SCAN+U single point with band energies, 5 runs (12 atoms, 245 k-points, spin-polarised): from 10 s (bands at 122 k-points) to 41 s (bands at 320 k-points) on 16 vCPUs, summing to 2.2 min.", "BoltzTraP2, band interpolation and Boltzmann transport (12 atoms, 10 bands, 190 irreducible k-points): 8 s on 4 vCPUs (Intel Xeon).", "Together these used 35 vCPU-minutes."]}}